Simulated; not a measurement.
{"material": "amorphous Nb₃₈Ti₂₈W₁₈Zr₁₆ oxide", "nominal_atomic_percent": {"Nb": 11.28, "O": 70.33, "Ti": 8.31, "W": 5.34, "Zr": 4.75}, "how_its_cells_were_made": "The learned potential PET-MAD-S 1.6 cooled 6 melts of about 100 atoms (starting temperature 3400 to 4000 K) at 76 to 88 K/ps, with its pressure corrected to DFT's, to 45% of their starting temperature, and then to 300 K in a few ps. VASP, in r²SCAN+rVV10 without spin, then relaxed each glass's atoms and volume at 0 K. Springs kept the hot anions from pairing. So fast a quench leaves more disorder than a real glass has, and the composition may really crystallise or unmix.", "cell": "Number 1 of 6. One cell's values scatter about the glass's.", "atoms_in_the_cell": {"Nb": 12, "O": 71, "Ti": 8, "W": 5, "Zr": 5}, "structure": {"method": "A learned potential's quench, last relaxed in r²SCAN+rVV10 by our DFT code.", "cubic_cell_side_angstrom": 11.248, "positions_angstrom": {"Nb": [[8.08, 3.47, 9.49], [7.14, 4.24, 6.24], [9.74, 5.38, 4.36], [9.37, 0.79, 11.12], [4.19, 10.42, 3.66], [10.04, 10.61, 6.54], [7.59, 1.2, 7.34], [8.8, 4.97, 1.23], [10.39, 3.02, 6.3], [5.47, 9.67, 6.88], [1.3, 1.51, 8.24], [3.17, 7.05, 3.03]], "O": [[4.16, 10.9, 1.78], [6.4, 3.88, 10.33], [6.6, 8.23, 6.8], [5.17, 0.82, 10.76], [2.53, 5.43, 6.35], [10.75, 9.61, 7.95], [0.26, 5.47, 3.98], [6.44, 7.07, 1.76], [10.68, 1.73, 0.94], [8.62, 6.03, 2.99], [9.28, 5.0, 9.26], [7.9, 5.93, 11.02], [11.05, 2.66, 8.09], [9.99, 10.35, 11.05], [4.64, 8.57, 2.77], [7.71, 5.94, 5.41], [9.4, 1.16, 6.1], [2.5, 5.57, 2.11], [0.65, 0.38, 7.0], [10.65, 0.6, 3.18], [1.34, 2.86, 2.04], [10.88, 4.81, 6.33], [4.65, 0.71, 4.46], [8.82, 9.5, 5.6], [6.35, 11.22, 6.44], [6.39, 6.96, 9.51], [4.29, 4.45, 0.2], [10.0, 7.1, 5.25], [8.53, 10.88, 7.81], [0.88, 0.98, 10.04], [5.92, 10.28, 8.93], [7.23, 5.03, 8.07], [6.69, 2.38, 5.83], [4.02, 3.89, 8.58], [6.41, 10.45, 3.06], [10.13, 6.29, 0.93], [0.45, 8.21, 10.34], [7.13, 7.93, 4.02], [0.09, 2.62, 4.72], [3.43, 1.21, 8.91], [2.48, 8.31, 1.74], [7.8, 0.5, 0.72], [6.51, 4.23, 4.22], [1.37, 11.24, 1.6], [3.4, 9.89, 10.57], [5.3, 4.76, 6.51], [8.84, 3.42, 0.04], [2.21, 2.8, 7.19], [8.85, 1.63, 9.46], [2.29, 10.42, 3.85], [9.82, 3.82, 2.6], [8.54, 8.89, 1.69], [8.52, 3.1, 7.43], [6.03, 1.75, 2.21], [3.72, 10.05, 7.82], [6.49, 2.05, 8.6], [3.86, 3.05, 5.31], [6.89, 4.78, 1.74], [4.58, 9.36, 5.29], [0.59, 7.1, 7.64], [2.14, 7.45, 4.51], [8.86, 7.31, 7.62], [4.4, 7.29, 0.21], [4.79, 6.17, 3.64], [4.03, 3.35, 2.74], [2.86, 2.43, 0.09], [11.16, 9.03, 2.34], [9.24, 7.78, 9.98], [11.21, 10.03, 4.94], [8.92, 3.75, 5.12], [6.01, 9.46, 0.75]], "Ti": [[8.16, 7.83, 5.78], [5.94, 0.29, 1.24], [6.6, 5.95, 3.45], [3.99, 8.88, 0.87], [11.02, 2.49, 2.88], [10.82, 8.02, 8.78], [1.31, 1.41, 0.56], [2.99, 3.88, 1.51]], "W": [[3.58, 4.05, 6.76], [0.53, 10.43, 3.25], [8.08, 6.5, 9.1], [4.29, 10.87, 9.39], [6.89, 8.81, 2.3]], "Zr": [[5.83, 5.84, 0.12], [5.41, 2.54, 3.97], [10.33, 8.29, 0.52], [0.83, 6.51, 5.77], [4.6, 2.81, 10.13]]}}, "density": {"method": "The volume that VASP's r²SCAN+rVV10 gave after the learned potential's quench.", "known_error": "It was 4% from the measured density (root mean square) in 45 oxide glasses and dense films.", "g_per_cm3": 4.68}, "thermal_conductivity": {"method": "Calculated by the harmonic theory of Allen and Feldman, in r²SCAN+rVV10 without spin, by our plane-wave PAW DFT code. That relaxed the cell's atoms again at its volume, to 0.003 eV/Å, and found its force constants by perturbation theory, at 500 eV and Γ. They were interpolated to 4×4×4 wavevectors, with the long-ranged forces of the Born charges. A mode's diffusivity sums its couplings to the others by the heat flux, and we gave that sum's delta function a Gaussian's standard deviation of 1.1 meV, which is four spacings of the lower half of the modes. The modes have Bose–Einstein statistics, and the structure is frozen at every temperature. Anharmonicity, the long free paths of sound waves, any electrons' heat and a film's interfaces are left out.", "known_error": "It usually reads low, and it failed its check on films. For about 55 bulk oxide glasses at room temperature, it gave a median 0.8 of the measured value, and 0.65 to 1.1 for eight in ten. About a quarter of those were measured as diffusivities, which we multiplied by our own heat capacities. For 19 oxide and nitride films the median was 0.8 too, but that range was 0.5 to 1.6, and it predicted the changes between one laboratory's films no better than assuming none. In–Zn and In–Ga–Zn oxides read 0.45 to 0.75, and no oxide of Hf or Zr could be checked. Other temperatures are nearly unchecked, and the cold values can be much lower still, as Si₃N₄'s was at 100 K.", "at_300_k_w_per_m_k": 0.756, "along_x_y_and_z_at_300_k_w_per_m_k": [0.687, 0.755, 0.826], "by_temperature_w_per_m_k": {"100 K": 0.378, "150 K": 0.522, "200 K": 0.626, "250 K": 0.701, "300 K": 0.756, "400 K": 0.827, "500 K": 0.868, "600 K": 0.894}}, "dielectric_response": {"method": "Perturbation theory in r²SCAN+rVV10 by our DFT code, on a shifted 2×2×2 mesh, with the ions' part from the harmonic modes at Γ. One soft mode can dominate that part in a cell.", "known_error": "These weren't themselves checked against measurements. In 356 oxide cells both constants were a median 2% above those of a method in VASP, whose static constant erred by about 25% against measured oxides. That one was 1.6 to 1.8 times too high for five of nine films with much La or Zr, and only 0.4 to 0.6 of the four highest measured constants, those of Nb₂O₅, SrTa₂O₆, LaLuO₃ and a bismuth borate.", "electronic_dielectric_constant": 4.51, "static_dielectric_constant": 22.3, "mean_born_charges_e": {"Nb": 6.01, "O": -2.45, "Ti": 5.12, "W": 6.33, "Zr": 5.86}}, "run_times": ["r²SCAN+rVV10 relaxation, perturbation theory with a field and Allen–Feldman sums in our DFT code (101 atoms): 619 s on 16 vCPUs (AMD EPYC)."]}